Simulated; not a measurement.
{"film": "amorphous In–Zn oxide (In:Zn = 1:3)", "defect": "two added H, from a split H₂", "method": "Plane-wave PAW DFT in VASP 6.6.1, with the potentials In_d, Ga_d_GW, Zn, O and H, at 450 eV, in a periodic amorphous cell of about 72 metal atoms, made self-consistent at the one k-point (¼, ¼, ¼). Each run begins with a rough one in PBEsol, which in a charged cell gives a BRMIX warning, as it starts from neutral atoms. Every run is a single point at a structure that r²SCAN relaxed in our DFT code, in a cell that a learned potential had quenched. A defect's structure is a minimum from a search about one site. It needn't be the lowest there, nor its charge the stable one. The cell has one defect for about 100 O, and a uniform background cancels any charge. Its O are matched to the perfect film's by the least movement, which also names any vacant site, and a distance from the defect is from the nearest of that site and its H. r²SCAN and LAK are meta-GGAs, and HSE06 is a screened hybrid. A quadrupole coupling, as NMR sees it, is C_Q = eQV_zz/h, where V_zz is the largest principal value in size of the electric field gradient at the nucleus, with the atoms at rest and no spin. η is that tensor's asymmetry, from 0 to 1, and near 1 the sign of C_Q means little. Q is 2.85783 for ²H, −25.58 for ¹⁷O, 772 for ¹¹⁵In, 107 for ⁷¹Ga and 122 for ⁶⁷Zn, in mb (Pyykkö, Mol. Phys. 116, 1328, 2018), the last good to 8%. The cores are frozen, so their polarisation is left out. The atoms described are any H, any hydroxyl's O, the nearest metal to any H on metal and, where electrons are trapped, the nearby metal or pair of metals whose spheres gain most s electrons in r²SCAN. Beside an H, those must also match the metals that hold the electrons in our DFT code. If that leaves no O or no metal, the most changed one is added, which is that within 4 Å whose 1s level the defect moves most, up or down. In, Ga and Zn count as bonded to O within 2.65, 2.35 and 2.5 Å, and to H within 2.45, 2.2 and 2.25, and H to O within 1.3.", "film's_making": "The film is modelled by 7 cubic, periodic and stoichiometric cells of 153 atoms, with no surface and no hydrogen of their own. A learned potential cooled each from a melt, at 30 K/ps from 1,900 to 700 K, at no pressure. Most compositions were cooled more slowly, but those like this one then tend to crystallise. 3 more of this film's cells were dropped for beginning to crystallise. r²SCAN relaxed the cells to zero pressure, though a cube keeps a shear stress of about 1 GPa, and aged them: it put a vacancy (neutral, and +2) or a proton at each O, or a hydride beside each metal atom, relaxed, undid that and relaxed again, and kept any form that was over 0.04 eV lower with no O–O or metal–metal bond. A wider search can still find lower ones. A sputtered or ALD film isn't made so, and its structure may differ.", "known_errors": "Against PySCF's r²SCAN with all electrons in 11 small molecules, the gradients at In, Ga and Zn were on average 10 to 12% too small with the usual potentials, and 2 to 4% with semicore ones, which free the next s and p shells. With either they were about 4% too small at O, and 3% too large at H. In four cells of amorphous InGaZnO₄, semicore potentials raised In's by 10%, Ga's by 9% and Zn's by 4%. No value here is corrected for that. In five defects' cells with the usual potentials, a cutoff of 600 eV or four k-points moved an element's in r²SCAN by under 1% on average. No larger cell was tried, and no second code has repeated a film.", "lab_check": "Against seven measured couplings of Zn, Ga and O in crystalline oxides and hydroxides, r²SCAN's median miss was 20%, which misses our bar of 15%, LAK's 20% and HSE06's 18%. r²SCAN's were 20 to 26% too small at three Ga, 43% at the one Zn, and up to 17% too large at three O. With semicore potentials, which we tried afterwards, its median miss was 18%. We found none at In or H, or in a film.", "series": "Quadrupole couplings: split H₂ molecules in amorphous In–Zn oxide (In:Zn = 1:3)", "cell": {"name": "cell 5, site 95", "atoms_with_no_defect": "In18 Zn54 O81", "side_Å": 12.4, "film's_density_g/cm³": 6.03}, "charge": "0", "hydrogen_is": "one H on metal and a hydroxyl", "atoms_within_4_Å_of_the_defect_or_described_below,_by_their_numbers_in_this_cell,_xyz_in_Å": "H 153: 0.00 0.00 0.00; H 154: -0.32 -0.85 0.94; O 119: 0.30 0.51 -0.83; Zn 53: -1.33 -2.08 0.61; Zn 71: 0.49 -1.37 3.07; Zn 54: 1.78 -0.66 -1.50; Zn 40: -1.17 0.27 -2.13; O 92: 0.54 -2.95 1.93; Zn 27: 0.45 2.53 -0.56; O 95: -2.93 -0.60 0.67; O 103: -1.19 -0.67 3.63; O 78: 2.05 -0.03 2.42; Zn 56: -2.69 -0.01 2.55; Zn 33: 2.23 -2.63 1.06; O 130: 0.20 2.88 1.32; O 77: -1.01 -3.26 -1.04; O 132: 3.05 -1.37 -0.20; O 135: -2.76 -3.35 1.29; In 5: 1.30 1.84 2.70; Zn 20: 3.40 0.11 1.05; O 122: -3.06 0.56 -2.17; O 126: 1.55 -2.13 -2.75; O 120: -1.38 -1.32 -3.30; O 115: -0.43 1.27 -3.60; O 128: 2.30 3.07 -1.11", "nuclei": [{"nucleus": "²H of atom 153", "is": "a hydroxyl's H", "neighbours_(and_how_many_O_each_metal_has)": "nearest O at 1.017 and 3.07 Å; its O has Zn at 1.97 Å (4 O), Zn at 2.00 Å (4 O), Zn at 2.05 Å (4 O); H at 1.30 Å", "C_Q_MHz": {"r²SCAN": 0.173, "LAK": 0.168, "HSE06": 0.172}, "η": {"r²SCAN": 0.01, "LAK": 0.01, "HSE06": 0.01}}, {"nucleus": "²H of atom 154", "is": "an H on metal", "neighbours_(and_how_many_O_each_metal_has)": "Zn at 1.63 Å (4 O); nearest O at 2.31 and 2.48 Å; H at 1.30 Å", "C_Q_MHz": {"r²SCAN": 0.053, "LAK": 0.054, "HSE06": 0.055}, "η": {"r²SCAN": 0.55, "LAK": 0.55, "HSE06": 0.56}}, {"nucleus": "¹⁷O of atom 119", "is": "a hydroxyl's O", "neighbours_(and_how_many_O_each_metal_has)": "Zn at 1.97 Å (4 O), Zn at 2.00 Å (4 O), Zn at 2.05 Å (4 O); H at 1.017 Å", "from_the_defect_Å": 1.02, "in_the_perfect_film": "Zn at 1.90 Å (4 O), Zn at 1.90 Å (4 O), Zn at 1.94 Å (4 O)", "moved_from_there_Å": 0.13, "in_the_perfect_film_in_r²SCAN": {"C_Q_MHz": 3.5, "η": 0.4}, "C_Q_MHz": {"r²SCAN": -3.11, "LAK": -3.28, "HSE06": -3.14}, "η": {"r²SCAN": 0.4, "LAK": 0.36, "HSE06": 0.41}}, {"nucleus": "⁶⁷Zn of atom 53", "is": "the nearest metal to an H on metal", "neighbours": "O at 2.03, 2.04, 2.18 and 2.44 Å; H at 1.63 Å; nearest metal Zn at 3.00 Å", "from_the_defect_Å": 1.63, "in_the_perfect_film": "O at 2.01, 2.04, 2.05 and 2.11 Å; nearest metal Zn at 2.95 Å", "moved_from_there_Å": 0.14, "in_the_perfect_film_in_r²SCAN": {"C_Q_MHz": -11.4, "η": 0.29}, "C_Q_MHz": {"r²SCAN": -26.2, "LAK": -26.9, "HSE06": -27.7}, "η": {"r²SCAN": 0.86, "LAK": 0.86, "HSE06": 0.82}}], "other_atoms_within_4_Å": {"columns": "the atom (and its neighbours), its distance from the defect in Å, C_Q in MHz in the perfect film in r²SCAN, the same here in r²SCAN, LAK and HSE06, and η here in r²SCAN", "rows": ["Zn 71 (4 O) 2.34 25.6 25.7 26.2 26.3 0.74", "Zn 54 (4 O) 2.42 -18.8 8.0 8.2 8.3 0.69", "Zn 40 (4 O) 2.44 -22.8 -13.9 -14.1 -14.6 0.61", "O 92 (Zn4) 2.48 -2.20 -1.08 -1.05 -1.10 0.61", "Zn 27 (4 O) 2.63 13.0 -14.2 -14.4 -14.7 0.41", "O 95 (InZn3) 2.63 -2.93 -1.87 1.78 -2.08 0.98", "O 103 (Zn4, was Zn3) 2.83 3.38 2.97 2.84 3.06 0.79", "O 78 (InZn3) 2.92 1.65 1.67 1.53 1.78 0.53", "Zn 56 (4 O) 2.99 13.5 -15.9 -16.2 -16.6 0.57", "Zn 33 (4 O) 3.12 -10.5 -14.9 -15.2 -15.8 0.68", "O 130 (In2Zn2) 3.18 -1.96 -2.18 -2.05 -2.31 0.62", "O 77 (In2Zn2) 3.19 -1.56 1.44 1.38 1.46 0.68", "O 132 (InZn4) 3.35 -0.87 -0.74 -0.76 -0.76 0.47", "O 135 (InZn3) 3.51 -2.30 -2.30 -2.25 -2.31 0.86", "In 5 (4 O) 3.51 -202 191 189 201 0.92", "Zn 20 (4 O) 3.56 -14.9 -14.5 -14.8 -15.2 0.69", "O 122 (InZn3) 3.79 0.65 0.82 0.75 0.85 0.26", "O 126 (InZn2) 3.81 -2.13 2.42 2.23 2.57 0.75", "O 120 (Zn4) 3.81 1.12 0.82 -0.69 0.88 0.85", "O 115 (InZn3) 3.84 2.13 2.03 1.94 2.10 0.74", "O 128 (Zn4) 4.00 -1.47 -1.78 -1.68 -1.86 0.17"]}, "run_times": ["r²SCAN ground state, with core levels and field gradients, in VASP, 2 runs (153 to 155 atoms): 376 to 571 s each on 16 vCPUs (AMD EPYC, Intel Xeon).", "LAK ground state, with core levels and field gradients, in VASP (155 atoms): 625 s on 16 vCPUs (AMD EPYC).", "HSE06 ground state, with core levels and field gradients, in VASP (155 atoms): 2,211 s on 16 vCPUs (AMD EPYC)."]}